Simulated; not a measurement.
{"formula": "NaGeWO5", "space_group": "C2/c", "property": "magnetic ordering temperature, exchange couplings and magnons", "method": {"name": "r²SCAN+U (U = 3 eV on W) fit to collinear orders' energies, with a classical Monte Carlo", "program": "The DFT code and UppASD 6.0.2", "known_error": "On oxides and fluorides with a U it was mostly too low, and came within a quarter of the measured ordering temperature for 7 of 9 in our first test but only 1 of 11 in a second, where it gave 0.1 to 2 times the measured one, and it was far too high for a ferromagnetic iodide."}, "notes": ["The couplings are from the energies of collinear orders, with the relaxed crystal held. 16 runs were made, in cells of up to 32 atoms. The k-meshes have 24 to 48 points.", "The magnons are from linear spin-wave theory without anisotropy.", "The Curie–Weiss temperature is much rougher than an ordering temperature, and can have the wrong sign where couplings compete.", "A coupling's neighbours are the number of such pairs that an atom of its first site has, on average.", "With the same couplings, quantum spins S would have mean-field and Curie–Weiss temperatures (S + 1)/S times as large as these classical ones.", "With a U the couplings and magnons may still be too strong. Classical spins order too low, which can hide that in the temperature.", "The values leave out spin–orbit coupling.", "The remaining notes are on the crystal's structure and ground state.", "The gap in r²SCAN+U may be too narrow, but a U on Mo or W can also open a gap in a crystal that is really a metal.", "The magnetic orders were compared without spin–orbit coupling, which is strong on W, and can change which is lowest.", "r²SCAN+U can choose the wrong magnetic order, or give one to a crystal that really has none.", "A U can give moments to a compound with one d electron that really has none, as it does the metal SrVO₃, and VO₂, whose ions really pair."], "values": {"neel_temperature_K": 45, "mean_field_temperature_K": 90, "curie_weiss_temperature_K": 61, "model_keeps_the_order": true, "magnon_bandwidth_meV": 85, "fastest_magnon_speed_km_per_s": 10, "slowest_magnon_speed_km_per_s": 3.5, "mean_spins_with_what_they_induce_μB": {"W": 1.0}, "chief_couplings": [{"pair": "W–W", "distance_Å": 3.69, "neighbours": 2, "spins": "parallel", "J_meV": 9.6}, {"pair": "W–W", "distance_Å": 5.61, "neighbours": 2, "spins": "opposed", "J_meV": -1.7}, {"pair": "W–W", "distance_Å": 5.89, "neighbours": 4, "spins": "opposed", "J_meV": -0.1}, {"pair": "W–W", "distance_Å": 7.37, "neighbours": 2, "spins": "parallel", "J_meV": 0.18}]}, "structure": {"cell": {"a": 6.788, "b": 8.934, "c": 7.372, "beta": 114.51}, "sites": [["Na", "4e", 0, 0.3265, 0.25], ["Ge", "4e", 0, 0.6861, 0.25], ["W", "4a", 0, 0, 0], ["O", "4e", 0, 0.0603, 0.25], ["O", "8f", 0.1009, 0.2058, 0.6089], ["O", "8f", 0.196, 0.4379, 0.9065]], "relaxed_in": "r²SCAN+U (U = 3 eV on W)", "starting_structure": "a calculated one from the Alexandria database"}, "ground_state": {"method": "r²SCAN+U", "program": "dft", "energy_above_hull_meV_per_atom": 14, "magnetic_order": "antiferromagnetic"}, "notes_on_the_results": {"notes": ["They are fitted to E = −Σ J e·e over pairs of unit vectors, so a positive J favours parallel spins. There are 7 couplings, out to 7.4 Å, which take in those of longer bonds. Of the couplings, 3 are too small to tell from none, and taken as none. The fit misses the energies by 0.17 meV per spin, where those energies span 23 meV per spin.", "All of one atom's couplings add up to: W +23.4 meV. In such a sum each counts as positive where it favours this order. In the model, parallel spins lie 3.8 meV per spin above this order, with the structure held.", "In the model this order is stable against every small turn, so no spiral, canting or other order lies lower."]}, "run_times": {"this_property": ["r²SCAN+U single point, 15 runs (spin-polarised): from 7 s to 39 s (both of those: 32 atoms, 24 k-points) on 16 vCPUs, summing to 5.2 min.", "r²SCAN+U single point (16 atoms, 48 k-points, spin-polarised): 19 s on 4 vCPUs (Intel Xeon).", "UppASD, classical Heisenberg Monte Carlo temperature scan with the model's ground state and spin waves (4 spins and 20 couplings per cell, supercells of some thousands of spins): 17 s on 16 vCPUs (AMD EPYC).", "Together these used 89 vCPU-minutes."]}}